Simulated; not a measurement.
{"material": "amorphous SiO₂/largely crystalline HfO₂ with an oxide layer of 75% Sn and 25% C", "family": "dipole layers between amorphous silica and largely crystalline hafnia", "design": {"dopant": "C", "codopant": "Sn", "share": 75}, "added_cations_1e14_per_cm2": {"C": 1.81, "Sn": 5.44}, "method": "Learned potentials made this structure. NEP89 quenched the two films, and PET-MAD relaxed them, and then, with every mass set to 25 u, melted the middle of the stack at 5000 K, held it at 3200 K for 4.5 ps, cooled it to 1400 K in 9 ps and then to 100 K, and relaxed it. r²SCAN at 500 eV (PAW, Γ point, dipole correction) then relaxed it for up to 12 steps, towards 0.12 eV/Å. Atoms tagged 0 stayed where the potentials put them, and those tagged 2 moved as one body. The undoped stacks' and crystalline oxides' values were calculated beforehand in the DFT code, with the same PAW files. A threshold shift is the vacuum step of a blank, which is the same stack with a layer of HfO₂, less this stack's. In trials with C alone, no chain of bonds joined the silica to the hafnia in 12 of 16 cells. The shift of such a cell is that of two separate faces with the oxide between them, and not of a bonded gate stack. About half of the carbon was free CO₂.", "check_against_measurements": "This method missed its check: for six elements, differences between mean shifts were 0.32 V off, where 0.25 was allowed and predicting no change gives 0.44. That supports a large change's direction, and not its size. The other quantities are unchecked. No measured shift was compared for C. No measured shift was compared for Sn.", "limits": "There is no silicon channel, gate metal or fixed charge, and the layer was put at the interface by hand. The potentials have no explicit long-range electrostatics. PET-MAD's energies favour large dipoles more than r²SCAN's do, so it probably exaggerates differences between layers. The slab's free faces can set its gap. The melt's height is fixed by an assumed volume for each oxide, which the added thickness mostly repeats.", "note": "This is one small glass. Its step scatters from glass to glass by 0.6 to 1.2 V, depending on the layer, so only the mean of many is a prediction. A state's shares are as the DFT code divides it among the atoms, and another division would give other shares.", "zero_of_the_shifts": "The blank only adds HfO₂ to HfO₂, which should shift nothing, yet its vacuum step lies 0.26 ± 0.05 V from that of the stack with no layer, for an unknown cause. So the zero of these shifts is unsure by about that much, and those from the blank were mostly more negative than the measured ones. This layer's mean shift is negative from the blank and positive from the stack with no layer, so the calculation doesn't show which way it moves a threshold.", "threshold_shift_of_all_cells_V": {"mean": -0.036, "standard_error": 0.083, "cells": 109, "mean_from_the_stack_with_no_layer": 0.243}, "r2SCAN": {"vacuum_step_hafnia_less_silica_eV": -1.946, "slab_gap_eV": 3.145, "highest_filled_state_shares": {"Si": 0.0, "O": 0.96, "Hf": 0.01, "Sn": 0.02, "C": 0.0}, "lowest_empty_state_shares": {"Si": 0.01, "O": 0.59, "Hf": 0.09, "Sn": 0.31, "C": 0.01}, "threshold_shift_V": 0.403, "largest_force_left_eV_per_angstrom": 0.247, "dopants": {"C": {"effective_coordination_number": 1.99, "oxygen_bond_angstrom": 1.16, "share_of_its_oxygens_on_Si": 0.0, "share_of_its_oxygens_on_Hf": 0.0}, "Sn": {"effective_coordination_number": 4.91, "oxygen_bond_angstrom": 2.045, "share_of_its_oxygens_on_Si": 0.24, "share_of_its_oxygens_on_Hf": 0.48}}, "Si_O_Si_bridges": 44, "oxygens_on_one_Si": 8, "O_O_bonds": 0}, "structure_from_the_learned_potentials": {"cell_angstrom": [10.5, 10.5, 30.0], "elements": "Si O Si Si Si O O O O Si O O Si O O O O O Si O O Si O O Si Si O Si O Si O O O O Si O O Si O Si O O O Si Si O Si Si Si O Si O O O Si O O O O O O O O Si O O O O O Si O O Hf O Hf O O O O O O Hf O O O Hf Hf O Hf O O Hf Hf Hf O O Hf O Hf O O Hf Hf Hf O Hf O O O Hf O O Hf Hf Hf O O O O O O Hf O O Hf O O O O O O O O O O Hf O O Hf Hf O O O O O O Sn Sn Sn C O O O O O Sn O O C Sn O O O O O O Sn O", "tags": "000010011100010000011100110110011101101110000110110000111001101111001000221212122212212122222111211121122122221122122121122111222221111112111111111111111111111111111111", "positions_angstrom": [[8.664, 9.329, 6.471], [10.185, 8.838, 6.41], [7.684, 6.596, 6.324], [7.259, 2.282, 8.75], [7.833, 8.657, 11.906], [2.057, 10.131, 6.392], [5.978, 1.662, 7.956], [2.615, 5.324, 11.253], [3.726, 7.549, 12.029], [2.748, 2.351, 9.364], [9.453, 3.037, 5.477], [3.985, 9.291, 7.867], [4.941, 5.082, 6.497], [10.202, 10.332, 9.834], [10.035, 4.465, 7.726], [1.264, 8.725, 8.455], [8.048, 9.364, 7.991], [1.68, 3.224, 8.523], [7.469, 8.053, 8.79], [3.687, 9.846, 13.012], [3.541, 7.277, 9.563], [9.59, 6.589, 17.239], [6.226, 5.941, 5.981], [8.746, 0.332, 5.86], [5.221, 4.367, 9.442], [3.768, 6.364, 10.9], [8.416, 2.32, 7.634], [9.124, 0.665, 10.755], [4.108, 3.2, 9.614], [5.539, 1.998, 6.41], [4.389, 0.881, 6.14], [0.453, 6.125, 12.609], [0.237, 7.951, 10.834], [7.937, 1.418, 9.938], [3.386, 0.126, 7.181], [2.113, 1.92, 10.782], [0.378, 4.911, 10.152], [2.026, 5.938, 6.344], [8.353, 10.197, 11.79], [3.493, 9.128, 11.568], [6.7, 3.684, 9.376], [6.88, 1.986, 5.487], [7.811, 8.13, 5.722], [4.512, 8.522, 9.168], [0.859, 4.606, 8.64], [10.044, 1.717, 11.559], [1.064, 2.057, 12.03], [1.22, 8.806, 6.834], [1.068, 5.014, 11.627], [5.098, 5.442, 10.673], [9.922, 4.499, 6.097], [8.8, 5.603, 5.702], [1.813, 5.718, 7.945], [5.887, 7.891, 8.649], [0.056, 7.69, 12.449], [1.014, 3.628, 12.441], [6.416, 8.517, 12.641], [4.932, 5.23, 8.1], [3.539, 5.602, 5.878], [2.135, 9.596, 10.829], [9.769, 2.832, 15.317], [0.9, 5.006, 5.581], [4.66, 9.47, 10.478], [0.826, 9.161, 9.948], [7.814, 8.089, 10.36], [8.974, 7.86, 12.75], [4.967, 3.49, 6.186], [1.839, 7.519, 6.091], [1.0, 8.626, 13.361], [8.409, 1.913, 6.063], [7.998, 6.759, 7.938], [3.024, 1.074, 8.425], [6.224, 5.29, 22.997], [7.336, 3.54, 22.707], [4.65, 0.064, 20.455], [10.057, 0.038, 22.509], [3.346, 5.269, 20.367], [7.666, 1.791, 24.521], [0.599, 0.044, 15.825], [4.857, 1.788, 24.473], [10.056, 3.533, 22.505], [3.56, 0.038, 24.096], [9.802, 7.796, 16.198], [2.088, 0.037, 22.704], [7.337, 0.043, 22.707], [2.126, 8.971, 19.268], [0.972, 1.788, 22.986], [5.801, 5.313, 20.966], [0.974, 8.788, 22.989], [2.415, 8.789, 24.519], [2.415, 1.79, 24.512], [8.812, 3.538, 24.094], [0.974, 5.286, 22.987], [9.858, 3.583, 20.273], [5.981, 1.897, 20.836], [5.994, 3.668, 18.966], [6.225, 8.792, 22.995], [5.984, 8.61, 20.783], [9.914, 7.016, 20.209], [8.744, 1.615, 20.408], [4.808, 0.041, 22.513], [4.573, 6.959, 20.435], [2.115, 5.159, 18.733], [8.811, 0.04, 24.096], [7.668, 5.289, 24.523], [2.048, 1.793, 19.294], [10.109, 1.789, 24.465], [4.858, 5.289, 24.472], [2.086, 7.038, 22.705], [6.221, 1.791, 22.996], [3.06, 7.241, 18.735], [0.878, 3.445, 18.901], [3.56, 7.037, 24.097], [3.558, 3.538, 24.096], [9.829, 10.434, 20.343], [10.055, 7.037, 22.505], [4.858, 8.788, 24.469], [3.394, 9.595, 15.575], [2.415, 5.288, 24.518], [3.68, 1.946, 16.296], [3.462, 1.766, 20.726], [8.814, 7.038, 24.097], [7.668, 8.794, 24.522], [0.742, 1.774, 20.863], [4.631, 3.624, 20.48], [8.684, 5.35, 20.198], [4.807, 7.038, 22.512], [10.11, 5.286, 24.462], [4.807, 3.538, 22.514], [2.087, 3.54, 22.7], [10.11, 8.783, 24.465], [8.672, 8.733, 20.49], [0.82, 8.824, 20.89], [3.511, 8.839, 20.724], [6.234, 0.033, 19.208], [7.065, 8.695, 19.039], [0.685, 5.37, 20.756], [7.336, 7.042, 22.712], [7.136, 1.889, 19.093], [7.472, 5.13, 18.394], [8.594, 10.18, 18.297], [5.917, 6.768, 18.813], [5.445, 8.818, 17.466], [8.069, 4.74, 12.202], [5.983, 5.029, 16.799], [6.049, 1.78, 17.315], [4.816, 0.245, 16.608], [1.877, 10.099, 14.352], [10.104, 9.561, 17.133], [7.262, 4.144, 12.782], [8.488, 7.174, 18.432], [1.524, 1.198, 13.294], [8.675, 5.354, 16.792], [3.395, 3.32, 18.721], [6.455, 3.543, 13.362], [4.815, 6.83, 16.955], [3.364, 0.092, 18.741], [6.041, 10.331, 15.102], [0.072, 3.632, 15.539], [5.169, 8.885, 14.142], [0.298, 8.341, 18.614], [4.888, 7.147, 15.015], [0.892, 4.422, 15.778], [8.511, 3.366, 18.668], [0.763, 0.235, 18.801], [0.298, 5.998, 18.197], [4.716, 3.461, 17.068], [3.444, 5.274, 17.135]]}, "structure_after_r2SCAN": {"cell_angstrom": [10.5, 10.5, 30.0], "elements": "Si O Si Si Si O O O O Si O O Si O O O O O Si O O Si O O Si Si O Si O Si O O O O Si O O Si O Si O O O Si Si O Si Si Si O Si O O O Si O O O O O O O O Si O O O O O Si O O Hf O Hf O O O O O O Hf O O O Hf Hf O Hf O O Hf Hf Hf O O Hf O Hf O O Hf Hf Hf O Hf O O O Hf O O Hf Hf Hf O O O O O O Hf O O Hf O O O O O O O O O O Hf O O Hf Hf O O O O O O Sn Sn Sn C O O O O O Sn O O C Sn O O O O O O Sn O", "tags": "000010011100010000011100110110011101101110000110110000111001101111001000221212122212212122222111211121122122221122122121122111222221111112111111111111111111111111111111", "positions_angstrom": [[8.664, 9.329, 6.471], [10.185, 8.838, 6.41], [7.684, 6.596, 6.324], [7.259, 2.282, 8.75], [7.865, 8.653, 11.876], [2.057, 10.131, 6.392], [5.978, 1.662, 7.956], [2.611, 5.358, 11.283], [3.758, 7.578, 12.023], [2.76, 2.359, 9.348], [9.453, 3.037, 5.477], [3.985, 9.291, 7.867], [4.941, 5.082, 6.497], [10.185, 10.321, 9.815], [10.035, 4.465, 7.726], [1.264, 8.725, 8.455], [8.048, 9.364, 7.991], [1.68, 3.224, 8.523], [7.469, 8.053, 8.79], [3.676, 9.872, 12.969], [3.538, 7.285, 9.574], [9.612, 6.494, 16.864], [6.226, 5.941, 5.981], [8.746, 0.332, 5.86], [5.228, 4.371, 9.439], [3.774, 6.371, 10.905], [8.416, 2.32, 7.634], [9.119, 0.667, 10.732], [4.118, 3.204, 9.616], [5.539, 1.998, 6.41], [4.389, 0.881, 6.14], [0.417, 6.102, 12.611], [0.247, 7.934, 10.821], [7.913, 1.4, 9.932], [3.386, 0.126, 7.181], [2.129, 1.923, 10.761], [0.381, 4.92, 10.15], [2.026, 5.938, 6.344], [8.374, 10.193, 11.779], [3.477, 9.15, 11.528], [6.708, 3.691, 9.371], [6.88, 1.986, 5.487], [7.811, 8.13, 5.722], [4.512, 8.522, 9.168], [0.859, 4.606, 8.64], [10.044, 1.734, 11.505], [1.06, 2.074, 11.977], [1.22, 8.806, 6.834], [1.065, 5.018, 11.622], [5.095, 5.44, 10.682], [9.922, 4.499, 6.097], [8.8, 5.603, 5.702], [1.813, 5.718, 7.945], [5.887, 7.891, 8.649], [0.062, 7.672, 12.433], [1.013, 3.631, 12.419], [6.435, 8.483, 12.565], [4.932, 5.23, 8.1], [3.539, 5.602, 5.878], [2.113, 9.607, 10.816], [9.304, 2.643, 14.831], [0.9, 5.006, 5.581], [4.654, 9.491, 10.459], [0.809, 9.158, 9.936], [7.856, 8.068, 10.345], [8.988, 7.867, 12.743], [4.967, 3.49, 6.186], [1.839, 7.519, 6.091], [1.036, 8.592, 13.321], [8.409, 1.913, 6.063], [7.998, 6.759, 7.938], [3.024, 1.074, 8.425], [6.299, 5.26, 22.667], [7.411, 3.51, 22.376], [4.764, 0.02, 20.136], [10.132, 0.007, 22.179], [3.432, 5.267, 20.002], [7.742, 1.761, 24.19], [0.53, 0.09, 15.606], [4.933, 1.757, 24.142], [10.131, 3.503, 22.175], [3.635, 0.007, 23.766], [9.836, 7.726, 15.856], [2.163, 0.006, 22.374], [7.413, 0.012, 22.377], [2.219, 8.921, 18.929], [1.048, 1.757, 22.656], [5.868, 5.294, 20.657], [1.049, 8.757, 22.658], [2.491, 8.758, 24.188], [2.49, 1.76, 24.182], [8.887, 3.507, 23.764], [1.049, 5.256, 22.657], [9.911, 3.52, 19.924], [6.049, 1.83, 20.519], [6.141, 3.64, 18.753], [6.3, 8.761, 22.665], [6.058, 8.617, 20.461], [9.97, 6.981, 19.888], [8.815, 1.586, 20.062], [4.883, 0.01, 22.182], [4.668, 6.923, 20.126], [2.13, 5.087, 18.4], [8.886, 0.009, 23.765], [7.744, 5.258, 24.193], [2.142, 1.747, 18.936], [10.185, 1.758, 24.135], [4.934, 5.258, 24.141], [2.161, 7.007, 22.375], [6.297, 1.76, 22.666], [3.226, 7.219, 18.317], [0.956, 3.384, 18.59], [3.636, 7.006, 23.767], [3.633, 3.507, 23.766], [9.908, 10.399, 20.035], [10.13, 7.006, 22.175], [4.933, 8.757, 24.138], [3.277, 9.475, 15.553], [2.49, 5.257, 24.187], [3.493, 1.82, 16.154], [3.537, 1.709, 20.373], [8.889, 7.007, 23.766], [7.743, 8.763, 24.192], [0.824, 1.726, 20.52], [4.709, 3.602, 20.151], [8.759, 5.292, 19.881], [4.882, 7.008, 22.182], [10.185, 5.255, 24.132], [4.882, 3.507, 22.183], [2.162, 3.509, 22.37], [10.185, 8.752, 24.134], [8.762, 8.693, 20.172], [0.899, 8.786, 20.555], [3.576, 8.793, 20.388], [6.329, 0.014, 18.855], [7.14, 8.661, 18.7], [0.78, 5.372, 20.378], [7.411, 7.011, 22.382], [7.188, 1.882, 18.75], [7.509, 5.091, 18.087], [8.685, 10.093, 17.985], [6.026, 6.737, 18.536], [5.5, 8.758, 17.217], [6.959, 4.842, 13.379], [5.909, 4.996, 16.615], [5.947, 1.818, 17.042], [4.728, 0.184, 16.47], [1.898, 10.111, 14.245], [10.164, 9.44, 16.844], [6.093, 4.232, 13.813], [8.586, 7.11, 18.112], [1.528, 1.219, 13.235], [8.613, 5.323, 16.421], [3.484, 3.311, 18.418], [5.197, 3.584, 14.215], [4.746, 6.788, 16.765], [3.493, 0.034, 18.408], [5.907, 10.364, 14.911], [-0.263, 3.232, 15.181], [5.161, 8.826, 14.007], [0.445, 8.202, 18.271], [4.878, 7.08, 14.831], [0.682, 3.813, 15.527], [8.607, 3.323, 18.301], [0.883, 0.136, 18.508], [0.347, 5.86, 17.737], [4.604, 3.417, 16.628], [3.346, 5.196, 16.733]]}, "run_times": ["melt and quench of 2 cells with the learned potential PET-MAD, 64 runs (168 atoms): 2,251 to 5,944 s each on 4 vCPUs (AMD EPYC, Intel Xeon).", "r²SCAN relaxation, 119 runs (168 atoms): 182 to 920 s each on 16 vCPUs (AMD EPYC, Intel Xeon).", "HSE06 single point, 4 runs (168 atoms): 528 to 928 s each on 16 vCPUs (AMD EPYC, Intel Xeon)."]}